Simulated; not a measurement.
{"formula": "KH3P2O6", "space_group": "P2_1/c", "property": "band gap under pressure", "method": {"name": "r²SCAN, from cells of slightly less and more volume with the shape and atoms relaxed, at 0 K", "program": "dft", "known_error": "In our tests of r²SCAN on nine mostly stiff crystals without moments, the gap's dE/d ln V was on average 1.0 eV from the measured one and its dE/dP 7 meV per GPa, though a soft crystal's error per GPa can be many times that."}, "notes": ["The remaining notes are on the crystal's structure and ground state.", "The gap in r²SCAN is typically 20 to 30% too narrow, by our tests."], "structure": {"cell": {"a": 7.022, "b": 11.076, "c": 10.256, "beta": 130.17}, "sites": [["K", "4e", 0.0786, 0.2449, 0.0048], ["H", "4e", 0.0682, 0.5763, 0.3439], ["H", "4e", 0.3361, 0.5106, 0.1673], ["H", "4e", 0.3634, 0.7166, 0.8876], ["P", "4e", 0.31, 0.5284, 0.9416], ["P", "4e", 0.4765, 0.585, 0.5422], ["O", "4e", 0.138, 0.0767, 0.3473], ["O", "4e", 0.2, 0.5811, 0.4736], ["O", "4e", 0.2447, 0.6376, 0.8251], ["O", "4e", 0.3203, 0.5773, 0.0889], ["O", "4e", 0.3489, 0.0892, 0.7656], ["O", "4e", 0.4917, 0.3155, 0.544]], "relaxed_in": "r²SCAN", "starting_structure": "a measured one from the Crystallography Open Database"}, "values": {"gap_slope_with_pressure_meV_per_GPa": 122, "gap_slope_with_log_volume_eV": -3.1, "least_direct_gap_slope_with_log_volume_eV": -3.39, "hydrostatic_bulk_modulus_GPa": 25.4}, "ground_state": {"method": "r²SCAN", "program": "dft", "energy_above_hull_meV_per_atom": 50, "band_gap_eV": 6.42, "magnetic_order": "none"}, "notes_on_the_results": {"notes": ["With 2% less and more volume (steps of 0.02 in ln V), and the shape and atoms relaxed, the pressure changes by +0.54 and −0.48 GPa, which is a bulk modulus of 25.4 GPa. Each 1% of volume changes a by 0.45%, b by 0.26% and c by 0.43%, and the angles too.", "The r²SCAN gap changes by +59 meV when squeezed and by −65 meV when stretched, so dE/d ln V is −3.10 eV and dE/dP is 122.1 meV per GPa.", "The least direct gap changes by +66 meV when squeezed and by −70 meV when stretched, so its dE/d ln V is −3.39 eV and its dE/dP is 133.4 meV per GPa."]}, "run_times": {"this_property": ["r²SCAN relaxation in a fixed cell, 9 runs (48 atoms, 72 k-points): from 33 s (2 steps) to 2.8 min (9 steps) on 16 vCPUs, summing to 13 min.", "r²SCAN single point with band energies, 3 runs (48 atoms, 18 k-points, bands at 40 k-points): 14 to 40 s each on 16 vCPUs, summing to 84 s.", "Together these used 3.9 vCPU-hours."]}}